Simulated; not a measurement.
{"formula": "VFe4Al3", "space_group": "P4/mmm", "property": "electric field gradients and quadrupole couplings", "method": {"name": "r²SCAN", "program": "dft", "known_error": "In our tests on 74 crystals, none a known magnet or with a U, 83 quadrupole couplings lay typically 10% from the measured ones, but small ones can be far off, and in four salts with nearly degenerate d orbitals Fe's Mössbauer splittings were mostly 1.6 to 3 times too large."}, "notes": ["The gradients are for atoms at rest. Vzz is the tensor's principal value of largest size. A coupling is the size of eQVzz/h, for the isotope's tabulated quadrupole moment Q (Stone, IAEA, INDC(NDS)-0833, 2021). A site's number counts its element's sites in the structure's order.", "The gradients are those of the magnetic state, whose order, uneven filling of the orbitals or slight distortion can give a site a gradient or an asymmetry that the structure's symmetry forbids. Where it makes a site's atoms differ, the largest is given. An NQR line leaves out the hyperfine field of that order, which would split it.", "The remaining notes are on the crystal's structure and ground state.", "r²SCAN puts the magnetic metals Cr, Fe and Co too low in energy beside many of their compounds, so one that has been made can seem unstable, most of all where that element is among its competing phases.", "r²SCAN can give a metal moments that are too large, or that the real one lacks, and can choose the wrong order."], "caution": "Some of these results are doubtful; see the notes after them.", "structure": {"cell": {"a": 2.846, "c": 11.782}, "sites": [["V", "1a", 0, 0, 0], ["Fe", "2h", 0.5, 0.5, 0.1152], ["Fe", "2h", 0.5, 0.5, 0.3708], ["Al", "1b", 0, 0, 0.5], ["Al", "2g", 0, 0, 0.241]], "relaxed_in": "r²SCAN", "starting_structure": "a calculated one from the Alexandria database"}, "values": {"sites": {"V": {"Vzz_1e21_V_per_m2": 1.68, "asymmetry": 0.29, "isotope": "51V", "quadrupole_coupling_size_MHz": 2.11, "highest_NQR_line_MHz": 0.448}, "Fe1": {"Vzz_1e21_V_per_m2": -2.25, "asymmetry": 0.63}, "Fe2": {"Vzz_1e21_V_per_m2": 1.9, "asymmetry": 0.61}, "Al1": {"Vzz_1e21_V_per_m2": -0.28, "asymmetry": 0.61, "Vzz_axis": "along c", "isotope": "27Al", "quadrupole_coupling_size_MHz": 0.999, "highest_NQR_line_MHz": 0.282}, "Al2": {"Vzz_1e21_V_per_m2": -0.58, "asymmetry": 0.04, "Vzz_axis": "along c", "isotope": "27Al", "quadrupole_coupling_size_MHz": 2.05, "highest_NQR_line_MHz": 0.614}}}, "ground_state": {"method": "r²SCAN", "program": "dft", "energy_above_hull_meV_per_atom": 73, "magnetic_order": "antiferromagnetic"}, "notes_on_the_results": {"notes": ["By Löwdin's projections, Al1's p orbital along the axis of Vzz holds 0.86 electrons, and the two across it 0.82 each on average; Al2's p orbital along the axis of Vzz holds 0.90 electrons, and the two across it 0.82 each on average. These counts move charge from anions to cations, so they compare only between sites with like neighbours, and to about 0.03 electron. In our tests an imbalance of under 0.2 electron followed the gradient poorly.", "At V, Fe1 and Fe2, a coarser mesh of k-points may change the gradient by up to a quarter, or by 0.04 × 10²¹ V/m² where it is small.", "The remaining notes are on the crystal's structure and ground state.", "In its magnetic order, a distortion strains the crystal by up to 0.9%, which is averaged out in the structure that is given."]}, "run_times": {"this_property": ["r²SCAN single point with electric field gradients, 2 runs (16 atoms, spin-polarised): 1.7 min (486 k-points) and 2.0 min (960 k-points) on 16 vCPUs (AMD EPYC).", "r²SCAN single point (16 atoms, 576 k-points, spin-polarised): 96 s on 16 vCPUs (AMD EPYC).", "Together these used 84 vCPU-minutes."]}}